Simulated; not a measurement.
{"formula": "KSrVO4", "space_group": "Pnma", "property": "elastic stiffness", "method": {"name": "r²SCAN, from the stresses under strains of about 1% with the atoms relaxed, at 0 K", "program": "dft", "known_error": "In our tests of r²SCAN on semiconductors and insulators without moments, the bulk modulus was typically 6% from the measured one (167 crystals), and the shear modulus 4%, mostly too high (57)."}, "notes": ["The constants are the independent ones, in Voigt's notation, with x along a and y in the plane of a and b.", "The remaining notes are on the crystal's structure and ground state.", "In a chromate or an alkali metal's vanadate, the gap in r²SCAN can be too wide, as four were by 15 to 23% in our tests."], "structure": {"cell": {"a": 7.437, "b": 5.815, "c": 9.974}, "sites": [["K", "4c", 0.1531, 0.25, 0.0782], ["Sr", "4c", -0.0007, 0.25, 0.699], ["V", "4c", 0.2234, 0.25, 0.4168], ["O", "4c", 0.3173, 0.25, 0.5742], ["O", "4c", 0.4977, 0.25, 0.0636], ["O", "8d", 0.213, 0.5076, 0.831]], "relaxed_in": "r²SCAN", "starting_structure": "a measured one from the Crystallography Open Database"}, "values": {"bulk_modulus_GPa": null, "shear_modulus_GPa": null, "young_modulus_GPa": null, "poisson_ratio": null, "elastically_stable": false, "elastic_constants_GPa": {"C11": 123, "C12": 31.8, "C13": 37.7, "C22": 94.0, "C23": 35.1, "C33": 121, "C44": -23.2, "C55": 34.4, "C66": 29.8}, "density_g_per_cm3": 3.72}, "ground_state": {"method": "r²SCAN", "program": "dft", "energy_above_hull_meV_per_atom": 0, "magnetic_order": "none"}, "notes_on_the_results": {"notes": ["The crystal is mechanically unstable, and has no moduli: the strain ε₄ lowers its energy."]}, "run_times": {"this_property": ["r²SCAN relaxation in a fixed cell for the elastic constants, 7 runs (28 atoms, 54 k-points): from 49 s to 83 s (both of those: 5 steps) on 4 vCPUs, summing to 7.4 min."]}}